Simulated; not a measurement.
{"molecule": "CFCl2Br", "what": "The cross section and rate for the ionisation of bromodichlorofluoromethane by electrons, with its polarisability, in the gas", "formula": "CBrCl2F", "about": "Each species is calculated as one molecule in vacuum, in its lowest form found. Molecules are chosen to fill series, and some have never been made.", "series": ["The ions of CCl2BrX, in the gas", "The ions of CFBrX2, in the gas", "The ions of CFCl2X, in the gas", "The ions of CFClₙBr, in the gas"], "method": {"structure": "The lowest form found of the neutral, a singlet, from starts that the learned potential OrbMol-v2 proposed. It was relaxed in ωB97X-D3(BJ), in PySCF.", "cross_section": "The binary-encounter-Bethe (BEB) model of Kim and Rudd (Phys. Rev. A 50, 3954), a formula with no fitted constant, on the binding and kinetic energies of Hartree–Fock orbitals from PySCF 2.15.1. Those are in def2-TZVP. The level with the largest share (94%) of the orbital that ωB97X-D3(BJ)'s ion lacks is moved to ωB97M-V's vertical ionisation energy, as is any that lies above that, and the others keep Hartree–Fock's energies, which are often too deep. The rates depend strongly on those levels, so they're rougher than the peak. It's the total over all the ions that a collision gives, but leaves out excitation followed by autoionisation. Orbitals of like energies are listed together. Atoms beyond Ne have that basis uncontracted, and SBKJC core potentials, after Huo and Kim (Chem. Phys. Lett. 319, 576). Ionisation from those cores is left out.", "on_G₀W₀'s_levels": "The same sum, on ωB97X-D3(BJ)'s orbitals in that basis, with their binding energies from PySCF's G₀W₀ (density-fitted, by analytic continuation), and with no level moved. Each estimates a band of the photoelectron spectrum, without spin–orbit coupling, though beyond about 20 eV a real band often breaks up into satellites. Levels that DFT puts deeper than 40 eV only keep DFT's energies, and are marked so. A level's make-up is Löwdin's, in the free atoms' orbitals.", "dipole_and_polarisability": "ωB97M-V without its VV10 term, in PySCF, with all electrons in x2c-TZVPPall and diffuse functions. The polarisability is the electronic part alone, from the dipole in small static fields."}, "checks_against_measurements": ["On 13 measured peak cross sections of main-group molecules (etchants, CO2 and halides of Si, Ga, Ge and Sn), BEB on Hartree–Fock's levels is off by a mean of 1.54 Å² (20.6%), and it misses the limits that were set beforehand (20% in values, 50% in their differences, and 85% of those with the right sign). Its mean signed error is -9.8%, and its largest is 3.71 Å². Its differences between related molecules are 38% off, and 10 of the 11 that are clearly not zero have the right sign. On those 13, BEB on G₀W₀'s levels is off by 22.7%, and misses the limits too. On 7 more (alcohols, oxides of nitrogen and C2H2), which are too few to judge, the two are off by 12.5% and 20.6%, or 16.1% and 19.5% with a rough value for SiMe4.", "The rates, and the cross sections away from the peak, aren't checked.", "On 240 measured photoelectron bands up to 20 eV, of 50 small closed-shell molecules with no metal (matched in order), G₀W₀ is off by a mean of 0.24 eV (1.6%) and at most 1.0 eV, which passes the limit of 3% that was set beforehand. On 58 measured first bands of closed shells, many with heavy atoms, G₀W₀ is off by a mean of 0.15 eV (1.3%) and at most 0.5 eV, which passes the limit of 3% that was set beforehand. Radicals' aren't checked.", "On 16 measured polarisabilities (of hydrides, halides, three metallocenes and OsO4), ωB97M-V is off by a mean of 0.31 Å³ (3.6%), which passes the limit of 6% that was set beforehand, as do its trends. Its mean signed error is -2.2%, and its largest is 0.93 Å³. Its differences between related molecules are 11% off, and 23 of the 23 that are clearly not zero have the right sign."], "vertical_ionisation_energy_eV": {"ωB97M-V": 11.04, "PBE0-D3(BJ)": 10.79, "r²SCAN-D4": 10.59, "B2GP-PLYP-D3(BJ)": 11.08, "CCSD(T)": 11.15}, "Hartree–Fock_orbitals_[binding_eV,kinetic_eV,electrons]": [[11.8, 21.5, 2, "moved to the ionisation energy"], [12.0, 21.2, 2], [12.9, 26.0, 2], [13.2, 27.2, 2], [13.6, 25.8, 2], [14.1, 27.4, 2], [16.1, 37.4, 2], [16.3, 43.8, 2], [19.9, 45.0, 2], [20.7, 67.9, 4], [24.3, 59.2, 2], [29.4, 16.0, 2], [30.9, 16.7, 2], [33.5, 24.8, 2], [45.9, 98.6, 2], [313.4, 436.6, 2], [717.2, 1013.4, 2]], "BEB_cross_section_Å²": {"12 eV": 0.123, "15 eV": 1.28, "20 eV": 3.83, "30 eV": 7.6, "50 eV": 10.9, "70 eV": 11.7, "100 eV": 11.5, "200 eV": 9.21, "500 eV": 5.44, "1000 eV": 3.31}, "its_peak": {"eV": 77, "Å²": 11.7}, "BEB_rate_coefficient_for_Maxwellian_electrons_m³_per_s": {"kT = 2 eV": {"value": 1.7e-16, "with_the_methods'_highest_and_lowest_ionisation_energies": [1.7e-16, 1.9e-16]}, "kT = 3 eV": {"value": 1.7e-15, "with_the_methods'_highest_and_lowest_ionisation_energies": [1.7e-15, 1.9e-15]}, "kT = 5 eV": {"value": 1.3e-14, "with_the_methods'_highest_and_lowest_ionisation_energies": [1.3e-14, 1.4e-14]}, "kT = 10 eV": {"value": 7.5e-14, "with_the_methods'_highest_and_lowest_ionisation_energies": [7.5e-14, 7.7e-14]}}, "on_G₀W₀'s_levels": {"G₀W₀_levels_[binding_eV,kinetic_eV,electrons,make-up]": [[11.3, 22.4, 4, "75% Br 4p, 24% Cl 3p"], [12.2, 27.1, 2, "93% Cl 3p"], [12.5, 28.7, 2, "60% Cl 3p, 30% Br 4p"], [12.8, 27.2, 2, "77% Cl 3p"], [13.3, 29.0, 2, "84% Cl 3p"], [14.8, 50.1, 2, "39% F 2p, 34% Cl 3p"], [15.0, 56.9, 2, "46% F 2p, 39% Cl 3p"], [18.3, 51.5, 6, "41% F 2p"], [21.8, 59.0, 2, "38% F 2p"], [25.6, 15.8, 2, "66% Br 4s"], [26.1, 16.9, 2, "77% Cl 3s, 21% C 2p"], [28.6, 26.4, 2, "48% Cl 3s, 23% C 2s"], [39.5, 97.2, 2, "75% F 2s"], [286.8, 436.1, 2, "100% C 1s", "DFT's"], [675.4, 1012.8, 2, "100% F 1s", "DFT's"]], "BEB_cross_section_Å²": {"12 eV": 0.161, "15 eV": 1.64, "20 eV": 4.53, "30 eV": 8.7, "50 eV": 12.3, "70 eV": 13.1, "100 eV": 12.7, "200 eV": 10.1, "500 eV": 5.97, "1000 eV": 3.62}, "its_peak": {"eV": 75, "Å²": 13.1}, "BEB_rate_coefficient_for_Maxwellian_electrons_m³_per_s": {"kT = 2 eV": 2.1e-16, "kT = 3 eV": 2.1e-15, "kT = 5 eV": 1.6e-14, "kT = 10 eV": 8.6e-14}, "agreement": "Its first level, at 11.21 eV, is 1% above ωB97M-V's vertical ionisation energy without its spin–orbit shift. Its peak is 11% above that on Hartree–Fock's levels, and its rate at kT = 3 eV is 22% above theirs."}, "in_ωB97M-V": {"dipole_moment_D": 0.51, "mean_polarisability_Å³": 9.6}, "atoms_in_ωB97X-D3(BJ)_Å": "C 0.000 0.000 0.000; F -0.986 -0.670 -0.615; Cl 1.458 -0.137 -0.966; Cl -0.481 1.680 0.159; Br 0.274 -0.786 1.739", "run_times": ["ωB97X-D3(BJ) relaxations of a neutral species, with its vibrations, and its single points in four functionals and with spin–orbit coupling, and its ions at that structure, its Hartree–Fock orbitals and its dipole in small fields, in PySCF (5 atoms): 592 s on 4 vCPUs (AMD EPYC).", "ωB97X-D3(BJ) single points of a neutral and its cation, with the neutral's Hartree–Fock orbitals and G0W0 levels, in PySCF (5 atoms): 64 s on 4 vCPUs (AMD EPYC)."]}